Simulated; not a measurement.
{"property": "capture of carriers at a defect's level", "host": "β-Si₃N₄", "formula": "Si3N4", "space_group": "P6_3/m", "defect": "C on a site of N next to O on a site of N", "symbol": "C_N–O_N", "level": "(0/-1)", "lies_on": "site 1 of N's 2 kinds (3 Si at a mean 1.73 Å in the crystal) and site 2 of N's 2 kinds (3 Si at a mean 1.74 Å in the crystal)", "method": "Every value is calculated by DFT, and not measured, in our plane-wave PAW DFT code. Each is under its method's name: the screened hybrid HSE06; DD-r²SCAN, which is r²SCAN with a share of 1/ε∞ = 0.248 of unscreened exact exchange; the middle-range hybrid HISS; or plain r²SCAN, whose gap is too narrow. The cell has 168 sites, on r²SCAN's lattice, with one mean-value k-point and smooth cutoffs centred on 510 eV (HSE06 and HISS) and 540 eV (DD-r²SCAN and r²SCAN). Each charge's start came from a search of many sites, shapes and spins in r²SCAN and HSE06, on an earlier build. HSE06 relaxed those starts. To find two states that a downhill path joins, one charge's structure is then given the other charge and relaxed. Each method relaxed both states at those spins, and followed each along the line through the minima, with closed shells kept unpolarised. Lower electronic states were searched for at both minima's structures, and not at the other points. The points take a looser SCF tolerance than the default, which moved a test's energy by under 0.2 meV. Where the carrier leaves its orbital on the defect, the difference of the two curves is extended as a straight line. Levels have Kumagai and Oba's correction (Phys. Rev. B 89, 195205), and count from that method's own band edges. The ions beyond the cell are added, as a second vibration that a point charge displaces, to the relaxation energies, Huang–Rhys factors, light, barriers and cross-sections. Cross-sections follow Alkauskas, Yan and Van de Walle (Phys. Rev. B 90, 075202), on each method's anharmonic curves. All take HSE06's electron–phonon coupling with the bands within 26 meV of the edge, uncorrected for the cell's charge, and a point charge's Sommerfeld factor at HSE06's harmonic mean mass. That analysis is by our own code. There is no spin–orbit coupling, dispersion term, vibrational entropy or narrowing of the gap by vibrations.", "lab_check": {"result": "This kind missed most of the marks that were set before it was compared with measurements. Only its levels passed. The figures are HSE06's, mostly for Si, Ge and GaN, and no gate oxide or silicon nitride was checked.", "levels": "Passed in HSE06 and DD-r²SCAN, and missed in the other two. 55 of 57 were found, and missed by 0.13 eV on average (10% of the gap), and by up to 0.67. DD-r²SCAN's missed by 0.13, HISS's by 0.18 and r²SCAN's by 0.28. Differences within a host missed by 0.14 eV, which is 90% of their mean size, though those over 0.2 eV had the right sign in 93% of pairs. The only three in oxides (Ga₂O₃ and ZnO) were all about 0.4 eV too shallow (34 to 71% of their depth). HSE06's gaps of GaN and AlN are 8% too narrow, and the other hybrids' 5 to 16% too wide. Oxides' gaps may be further off.", "relaxation_energies": "Missed. 20 were too large by 0.17 eV on average (53% of the measured mean), as an offset and not a factor, and the other hybrids' were larger still. In GaN about 0.07 eV of that comes from how the measured ones are defined. Changes within a host were good to 28%, and those over 0.1 eV had the right sign in 96% of pairs. Ten phonon energies were 37% too low, largely as they leave out the ions beyond the cell.", "light": "Missed. All 16 energies were too low, by 0.45 eV on average (17%; DD-r²SCAN's missed by 12% and HISS's by 11%) and by up to 1.3 in ZnO, though changes over 0.2 eV within a host all had the right sign. Ten widths in GaN were within 11% on average, but their order was unreliable.", "cross_sections": "Missed badly. 30 of 44 got a value. The 16 that release under three times their relaxation energy were off by a median factor of 10, and by up to 10⁵. The other 14 were off by a median factor of about 6,000, and by up to 10¹⁰ or more, nearly all too low, as were all 7 at attractive centres.", "barriers": "Missed. The cross-sections' own had a value for only 11, which missed by 0.02 eV on average, or as much as their size. Of the 16 classical barriers on the curves, 8 were under 0.1 eV, and the rest were 0.12 to 2.3 eV. So a high barrier or a small cross-section here doesn't show that the real capture is slow."}, "known_error": "A random sample, of 69 levels of 25 defects, was repeated in HSE06 in a cell about twice as large, at one k-point. In gaps over 2 eV the levels moved by 0.3% of the gap on average, the relaxation energies by 1.5% of their mean and the barriers by 5% of theirs. In narrower gaps those were 1.3%, 7% and 27%, the last mostly in a few cases. Cross-sections typically moved under twofold, but at worst by over 10⁵ (in Ge). By the later, fuller set of those repeats, about one in nine distances between the minima, and one in seven Huang–Rhys factors, moved by 10% or more. Searching 26 crossings in all coordinates changed their barriers by about 20% of their mean, and lowered 5 by over 0.1 eV. In a small cell, VASP's HSE06 repeated 172 sums of the two relaxation energies to 0.3% of their mean in the wider gaps, and to 0.5% in the narrower. In one more it ended in another electronic state, and was 55% higher. A barrier that rests on an extended curve is rough. Searching 61 defects again, with three times the random moves, found a lower state at 7 of their 183 stable charges (4%).", "definitions": "Q is the mass-weighted distance along the straight line from the higher charge's minimum (x = 0) to the lower's (x = 1). A charge's relaxation energy is its energy at the other's structure above its own minimum. Its phonon energy is from the cell's curvature along Q about that minimum, and its Huang–Rhys factor counts the phonons in its relaxation. A barrier on the curves is the least classical energy at which the two states meet, with the carrier at its band's edge. Tunnelling or a crossing off the line can make a real activation energy far lower, and a repulsive centre's field adds to it. Marcus's is (released − λ)²/4λ, for the mean relaxation energy λ, where the two are within twofold. A capture is inverted if it releases more than the final charge's relaxation energy. Light's energies are vertical ones, between the level and that band's edge. They're given where they lie in the gap and both charges keep the carrier on the defect, and don't show that it glows. A width is at half height, for a Gaussian. It takes one vibration along the line for all those in the cell, and so is narrower than they would give wherever soft and stiff ones both take part. A cross-section is for direct capture by many phonons alone, into one final structure, and is the coefficient over √(3kT/m), with the density-of-states mass. It leaves out capture through excited or hydrogen-like states, other vibrations, Auger capture and light, so a real one can be far larger. The carrier is taken to be in its band, though many oxides trap holes by themselves. A host's atom between the sites, with an empty site beside it, has sometimes just swung aside by about 1 Å, with its bonds whole. A small v is a vacancy.", "notes_with_values_in_HSE06_unless_they_name_another_method": ["Some of these results are doubtful; see the notes after them."], "band_gap_eV": {"HSE06": 5.77, "DD-r²SCAN": 6.95, "HISS": 6.62, "r²SCAN": 4.99}, "level_above_valence_band_eV": {"HSE06": 5.68, "DD-r²SCAN": 6.27, "HISS": 6.36, "r²SCAN": 4.98}, "distance_between_the_minima_u½Å": {"HSE06": 2.11, "DD-r²SCAN": 2.13, "HISS": 2.1, "r²SCAN": 2.12}, "longest_move_of_an_atom_Å": {"HSE06": 0.19, "DD-r²SCAN": 0.19, "HISS": 0.19, "r²SCAN": 0.19}, "part_of_each_relaxation_energy_from_ions_beyond_the_cell_eV": 0.21, "states": [{"charge": 0, "net_spin_μB": 0, "structure_in_HSE06": "One C lies on a 3-fold site of N, with 3 Si at 1.71 to 1.76 Å. One O lies on a 3-fold site of N, with 3 Si at 1.74 to 1.86 Å. Those two atoms are 2.78 Å apart.", "relaxation_energy_eV": {"HSE06": 1.9, "DD-r²SCAN": 2.06, "HISS": 2.08, "r²SCAN": 1.88}, "phonon_energy_meV": {"HSE06": 56, "DD-r²SCAN": 59, "HISS": 59, "r²SCAN": 56}, "Huang_Rhys_factor": {"HSE06": 32.0, "DD-r²SCAN": 33.0, "HISS": 33.0, "r²SCAN": 31.0}}, {"charge": -1, "net_spin_μB": 1, "structure_in_HSE06": "One C lies on a 3-fold site of N, with 3 Si at 1.72 to 1.76 Å. One O lies on a 3-fold site of N, with 3 Si at 1.75 to 1.80 Å. Those two atoms are 2.73 Å apart.", "relaxation_is_a_rough_one_from_an_extended_curve_in": "HSE06, DD-r²SCAN, HISS and r²SCAN", "relaxation_energy_eV": {"HSE06": 1.28, "DD-r²SCAN": 1.22, "HISS": 1.54, "r²SCAN": 1.24}, "phonon_energy_meV": {"HSE06": 50, "DD-r²SCAN": 54, "HISS": 55, "r²SCAN": 49}, "Huang_Rhys_factor": {"HSE06": 23.0, "DD-r²SCAN": 20.0, "HISS": 26.0, "r²SCAN": 23.0}}], "electron_capture": {"reaction": "C_N–O_N(0) + e⁻ → C_N–O_N(-1)", "centre": "neutral", "energy_released_eV": {"HSE06": 0.09, "DD-r²SCAN": 0.68, "HISS": 0.26, "r²SCAN": 0.01}, "barrier_rests_on_an_extended_curve_in": "HSE06, DD-r²SCAN, HISS and r²SCAN", "barrier_on_the_curves_eV": {"DD-r²SCAN": 0.09}, "Marcus's_barrier_eV": {"HSE06": 0.35, "DD-r²SCAN": 0.14, "HISS": 0.33, "r²SCAN": 0.38}, "absorbed_light_that_frees_the_carrier_eV": {"HSE06": 1.99, "DD-r²SCAN": 2.74, "HISS": 2.34, "r²SCAN": 1.89}, "direct_multiphonon_cross_section_at_300_K_cm²": {"HSE06": 2.4e-19, "DD-r²SCAN": 1.5e-15, "HISS": 6.5e-19, "r²SCAN": 6.2e-20}, "its_range_among_the_hybrids_in_decades": 3.8, "in_HSE06": {"coupling_eV_per_u½Å": 0.053, "coupling_taken_at": "C_N–O_N(-1)", "Sommerfeld_factor_at_300_K": 1.0, "coefficient_at_300_K_cm³_per_s": 3.3e-12, "cross_section_cm²": {"150 K": 1.4e-21, "450 K": 3.3e-18}, "its_activation_energy_near_300_K_eV": 0.19}}, "hole_capture": {"reaction": "C_N–O_N(-1) + h⁺ → C_N–O_N(0)", "centre": "attractive", "energy_released_eV": {"HSE06": 5.68, "DD-r²SCAN": 6.27, "HISS": 6.36, "r²SCAN": 4.98}, "barrier_rests_on_an_extended_curve_in": "HSE06, DD-r²SCAN, HISS and r²SCAN", "barrier_on_the_curves_eV": {"DD-r²SCAN": "over 2.5", "HISS": "over 2.5"}, "Marcus's_barrier_eV": {"HSE06": "over 2.5", "DD-r²SCAN": "over 2.5", "HISS": "over 2.5", "r²SCAN": 1.88}, "emitted_light_eV": {"HSE06": 3.78, "DD-r²SCAN": 4.21, "HISS": 4.29, "r²SCAN": 3.1}, "its_width_at_0_K_eV": {"HSE06": 0.86, "DD-r²SCAN": 0.89, "HISS": 0.91, "r²SCAN": 0.86}, "doubts_on_the_cross_section": "An attractive centre often captures much faster through its hydrogen-like states.", "direct_multiphonon_cross_section_at_300_K_cm²": {"HSE06": "under 1e-24", "DD-r²SCAN": "under 1e-24", "HISS": "under 1e-24", "r²SCAN": "under 1e-24"}, "in_HSE06": {"coupling_eV_per_u½Å": 0.012, "coupling_taken_at": "C_N–O_N(-1)", "Sommerfeld_factor_at_300_K": 21.0}}, "agreement_between_methods": {"the_level_lies": {"in the gap's upper half": "HSE06, DD-r²SCAN, HISS and r²SCAN"}, "the_lower_barrier_on_the_curves_is": {"the electron's": "HSE06, DD-r²SCAN, HISS and r²SCAN"}, "the_electron's_capture_is": {"not inverted": "HSE06, DD-r²SCAN, HISS and r²SCAN"}, "the_hole's_capture_is": {"inverted": "HSE06, DD-r²SCAN, HISS and r²SCAN"}, "range_of_λ_among_the_hybrids_as_percent_of_its_mean": 13}, "atoms_in_HSE06": {"orbital_that_takes_the_carrier": "By Löwdin's projections at x = 0.5 and one k-point, which can make like atoms differ, it has 19% on Si6 (mostly p), 19% on Si7 (mostly p), 7% on Si5 (mostly s) and 6% on N1 (mostly s), and 24% on the half of the atoms that is furthest from the defect.", "bonds_and_near_distances_that_change_most_Å_from_0_to_-1": ["Si6–Si7 2.91 → 2.55", "Si6–N2 1.734 → 1.839", "N3–Si7 1.733 → 1.839", "Si1–O1 1.863 → 1.802", "N1–Si5 1.735 → 1.708", "Si9–N5 1.740 → 1.713", "Si8–N4 1.740 → 1.713"], "columns": "atom | place at x = 0, in Å from the defect's middle | move to x = 1, in Å | moments at x = 0 and 1, in μB | Bader charges likewise", "nearest_atoms": ["C1 | 0.67 1.22 0.00 | -0.02 -0.01 0.00 | 0.00 0.00 | -2.88 -2.88", "O1 | -0.67 -1.22 0.00 | 0.10 -0.01 0.00 | 0.00 0.01 | -1.73 -1.74", "Si1 | 1.03 -0.46 0.00 | 0.03 0.00 0.00 | 0.00 0.00 | 3.12 3.13", "Si2 | -0.88 -2.95 0.00 | 0.01 0.00 0.00 | 0.00 0.00 | 3.21 3.21", "Si3 | 0.72 2.20 -1.46 | 0.00 0.00 0.00 | 0.00 0.00 | 3.13 3.13", "Si4 | 0.72 2.20 1.46 | 0.00 0.00 0.00 | 0.00 0.00 | 3.13 3.13", "Si5 | -2.03 -0.07 0.00 | 0.13 0.05 0.00 | 0.00 0.04 | 3.20 3.17", "N1 | -3.39 -1.14 0.00 | 0.19 0.02 0.00 | 0.00 0.10 | -2.38 -2.50", "Si6 | -4.23 -1.63 -1.45 | -0.06 -0.01 0.18 | 0.00 0.22 | 3.19 2.93", "Si7 | -4.23 -1.63 1.45 | -0.06 -0.01 -0.18 | 0.00 0.22 | 3.19 2.93", "N2 | -3.43 -1.14 -2.91 | -0.04 -0.01 0.07 | 0.00 0.00 | -2.39 -2.38", "N3 | -3.43 -1.14 2.91 | -0.03 -0.01 -0.07 | 0.00 0.00 | -2.39 -2.38", "N4 | -5.82 -0.92 -1.45 | -0.03 0.05 -0.03 | 0.00 0.06 | -2.39 -2.42", "N5 | -5.82 -0.92 1.45 | -0.03 0.05 0.03 | 0.00 0.06 | -2.39 -2.42", "Si8 | -6.66 -0.47 -2.90 | -0.01 0.02 -0.01 | 0.00 0.02 | 3.19 3.19", "Si9 | -6.66 -0.47 2.91 | -0.01 0.02 0.01 | 0.00 0.02 | 3.19 3.19"]}, "curves_in_HSE06": {"columns": "x | Q in u½Å | the cell's energy in eV above its own minimum, of C_N–O_N(0) | of C_N–O_N(-1). Brackets mark a point that the curve leaves out, as one charge's electrons are changing their state there or before it, and a dash one that wasn't obtained.", "points": ["-1.24 | -2.62 | 2.600 | –", "-0.91 | -1.92 | 1.401 | –", "-0.60 | -1.26 | 0.601 | (1.089)", "-0.29 | -0.61 | 0.140 | (0.646)", "0.00 | 0.00 | 0.000 | (0.496)", "0.25 | 0.53 | 0.106 | (0.427)", "0.50 | 1.06 | 0.422 | 0.252", "0.75 | 1.59 | 0.951 | 0.075", "1.00 | 2.11 | 1.689 | 0.000", "1.35 | 2.86 | 3.086 | 0.190", "1.62 | 3.42 | 4.402 | 0.621", "1.90 | 4.03 | 6.062 | 1.418", "2.20 | 4.64 | (7.887) | 2.619"]}, "host_crystal": {"primitive_cell_Å": ["0.0000 0.0000 -2.9061", "3.8027 -6.5865 0.0000", "-7.6055 0.0000 0.0000"], "supercell_matrix": [[0, 2, 1], [0, 1, -1], [-4, -1, 0]], "nearest_image_Å": 13.2, "means_over_directions_in_r²SCAN": {"optical_permittivity": 4.02, "static_permittivity": 7.75, "mean_longitudinal_optical_phonon_meV": 130}, "masses_of_one_band_and_valley_in_HSE06": {"electron": {"density_of_states": 0.71, "harmonic_mean": 0.47}, "hole": {"density_of_states": 1.0, "harmonic_mean": 0.96}}}, "notes_on_the_results": {"notes_with_values_in_HSE06_unless_they_name_another_method": ["This C_N–O_N(-1) lies 1.21 eV above the lowest that was found at that charge, which is no longer the defect as it's named. The level between the two charges' lowest states is at 4.47 eV from the valence band's edge."]}, "run_times": ["HSE06 relaxation and search for lower electronic states in our DFT code, 4 runs (168 atoms): 21 to 28 s each on one H100.", "HSE06 in our DFT code: both charges' relaxations, the points of both curves, and the searches for lower electronic states (168 atoms): 179 s on one H100.", "HSE06 relaxation of the perfect supercell, and band edges in the primitive cell, in our DFT code (168 atoms): 12 s on one H200.", "HSE06 electron–phonon couplings with the band edges in our DFT code (168 atoms): 75 s on one H100.", "DD-r²SCAN in our DFT code: both charges' relaxations, the points of both curves, and the searches for lower electronic states (168 atoms): 169 s on one H100.", "DD-r²SCAN relaxation of the perfect supercell, and band edges in the primitive cell, in our DFT code (168 atoms): 16 s on one H200.", "HISS in our DFT code: both charges' relaxations, the points of both curves, and the searches for lower electronic states (168 atoms): 179 s on one H100.", "HISS relaxation of the perfect supercell, and band edges in the primitive cell, in our DFT code (168 atoms): 27 s on one H200.", "r²SCAN in our DFT code: both charges' relaxations, the points of both curves, and the searches for lower electronic states (168 atoms): 580 s on 32 vCPUs (AMD EPYC 9755).", "r²SCAN relaxation of the perfect supercell, and band edges in the primitive cell, in our DFT code (168 atoms): 9 s on 32 vCPUs (AMD EPYC)."]}